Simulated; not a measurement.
{"formula": "NaLi3U2Se6", "space_group": "C2/m", "property": "plasma frequency and Fermi velocity", "method": {"name": "r²SCAN", "program": "The DFT code and BoltzTraP2 26.3.1", "known_error": "In our tests on 28 metals, its plasma frequencies missed the measured ones by 13% in the median and were mostly too high, most of all in the magnets Fe and FeSn, at 1.7 and 2.6 times the measured."}, "notes": ["BoltzTraP2 interpolated the bands from 614 irreducible k-points. The sums over the Fermi surface are at 300 K, without spin–orbit coupling. The plasma frequency is Drude's, unscreened. All electrons are taken to have one mean free path λ, which isn't calculated. Correlations that make electrons heavier are left out.", "In reality an actinide's 5f bands are much changed by spin–orbit coupling and by correlation, which are left out, so these figures are only a rough guide wherever those bands reach the Fermi level.", "These are the figures of the magnetic order that is given, and can change much with that order.", "The remaining notes are on the crystal's structure and ground state.", "A partly filled 5f shell has several states in r²SCAN, and a calculation can end in one that is up to 0.1 eV per atom above the lowest, with another gap and another ranking of the magnetic orders.", "The ground state's moments on uranium are the spins alone, without the orbital moments that spin–orbit coupling brings. The real moments on uranium, and their order, may be quite different, or they may vanish.", "r²SCAN puts the filled 5f levels of uranium too high and the empty ones too low, which can close a gap, and then makes its magnetic order unreliable.", "r²SCAN can give a metal moments that are too large, or that the real one lacks, and can choose the wrong order."], "caution": "Some of these results are doubtful; see the notes after them.", "values": {"plasma_frequency_eV": 0.5, "rms_fermi_velocity_1e5_m_per_s": 0.76, "resistivity_times_mean_free_path_1e-16_ohm_m2": 223, "lowest_plasma_frequency_eV": 0.15, "highest_plasma_frequency_eV": 0.82, "resistivity_times_mean_free_path_along_best_axis_1e-16_ohm_m2": 102, "resistivity_times_mean_free_path_along_worst_axis_1e-16_ohm_m2": 716, "spin_polarisation_of_current_percent": 100}, "structure": {"cell": {"a": 17.262, "b": 4.143, "c": 8.139, "beta": 102.01}, "sites": [["Na", "2a", 0, 0, 0], ["Li", "2c", 0, 0, 0.5], ["Li", "4i", 0.3397, 0, 0.1619], ["U", "4i", 0.341, 0, 0.6788], ["Se", "4i", 0.1699, 0, 0.5758], ["Se", "4i", 0.1744, 0, 0.0917], ["Se", "4i", 0.5001, 0, 0.7351]], "relaxed_in": "r²SCAN", "starting_structure": "a calculated one from the Alexandria database"}, "ground_state": {"method": "r²SCAN", "program": "dft", "energy_above_hull_meV_per_atom": 42, "magnetic_order": "ferromagnetic", "kind_of_order_is_decided_in_this_method": false}, "notes_on_the_results": {"notes": ["The plasma frequency is 0.82 eV along b, 0.21 at 12° from the normal to the bc plane and 0.15 at 12° from c, with a root mean square of 0.50.", "The resistivity times λ is 102 × 10⁻¹⁶ Ω m² along b, 441 at 9° from the normal to the bc plane and 716 at 9° from c, with a harmonic mean of 223.", "The mean plasma frequency is 0.50 eV for the majority spin and 0.00 eV for the minority spin, which add in squares. In these sums the two spins have 0.39 and 0.00 states per eV and atom. With one relaxation time, the current's spin polarisation is 100%, in favour of the majority spin.", "A plasma frequency under 0.2 eV may be mostly the k-mesh's noise.", "The remaining notes are on the crystal's structure and ground state.", "The magnetic order is undecided, since the lowest states are too close to rank with confidence.", "Spin–orbit coupling takes the ground state's density of states at the Fermi level from 0.34 to 0.43 per eV per atom."]}, "run_times": {"this_property": ["r²SCAN single point with band energies, 5 runs (12 atoms, 288 k-points, spin-polarised): from 2.1 min (bands at 320 k-points) to 4.1 min (bands at 614 k-points) on 16 vCPUs (Intel Xeon), summing to 15 min.", "BoltzTraP2, band interpolation and Boltzmann transport, 3 runs (12 atoms, 5 bands): from 4 s (82 irreducible k-points) to 5 s (614 irreducible k-points) on 4 vCPUs (AMD EPYC), summing to 13 s.", "Together these used 4.0 vCPU-hours."]}}